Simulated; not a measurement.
{"series": "Capture at the levels of v_Si in orthorhombic Si₂N₂O", "what_changes": "the charge", "about": "These values are gathered from the members' own records, and the series may have further members that aren't given here. A pair of members is compared in the methods that have both. The methods disagree on it if two put it in opposite orders, each by more than any stated margin, and it's otherwise too close to tell if one is within that margin. Signs are counted likewise. A percentage is null where the mean size is within the margin. Agreement between methods doesn't show that they're right.", "quantities": [{"quantity": "the level above the valence band, in eV", "methods_and_checks": ["DFT, in supercells of 120 to 224 sites, with the screened hybrid HSE06, r²SCAN with 1/ε∞ of exact exchange (DD-r²SCAN), the middle-range hybrid HISS and plain r²SCAN. Each has its own band edges and its own curves, along the line between the two charges' minima. A small v is a vacancy. HSE06's levels passed their lab check, missing 55 measured ones, mostly in Si, Ge and GaN, by 0.13 eV on average (10% of the gap), while HISS's and r²SCAN's failed it. HSE06's differences within a host missed by 0.14 eV, nearly their own mean size, its only three in oxides were about 0.4 eV too shallow, and no gate oxide or silicon nitride was checked."], "members": [{"member": "(+1/0)", "HSE06": 1.23, "DD-r²SCAN": 2.17, "HISS": 1.71, "r²SCAN": 0.6}, {"member": "(-3/-4)", "note": "Its own record has further notes.", "HSE06": 4.45, "DD-r²SCAN": 5.44, "HISS": 5.03, "r²SCAN": 3.9}], "agreement": {"margin": 0.03, "all methods": {"on_each_member's_sign": {"agree": 2, "disagree": 0}, "on_each_pair's_order": {"agree": 1, "disagree": 0}}, "DD-r²SCAN against HSE06": {"on_each_member's_sign": {"agree": 2, "disagree": 0}, "on_each_pair's_order": {"agree": 1, "disagree": 0}, "mean_difference": 0.965, "mean_absolute_difference_as_percent_of_the_mean_size": 34.0, "mean_absolute_difference_in_changes_between_members_as_percent_of_their_mean_size": 1.6}, "HISS against HSE06": {"on_each_member's_sign": {"agree": 2, "disagree": 0}, "on_each_pair's_order": {"agree": 1, "disagree": 0}, "mean_difference": 0.53, "mean_absolute_difference_as_percent_of_the_mean_size": 18.7, "mean_absolute_difference_in_changes_between_members_as_percent_of_their_mean_size": 3.1}, "r²SCAN against HSE06": {"on_each_member's_sign": {"agree": 2, "disagree": 0}, "on_each_pair's_order": {"agree": 1, "disagree": 0}, "mean_difference": -0.59, "mean_absolute_difference_as_percent_of_the_mean_size": 20.8, "mean_absolute_difference_in_changes_between_members_as_percent_of_their_mean_size": 2.5}}}, {"quantity": "the mean of the two charges' relaxation energies, in eV", "methods_and_checks": ["DFT, in supercells of 120 to 224 sites, with the screened hybrid HSE06, r²SCAN with 1/ε∞ of exact exchange (DD-r²SCAN), the middle-range hybrid HISS and plain r²SCAN. Each has its own band edges and its own curves, along the line between the two charges' minima. A small v is a vacancy. These missed their lab check: 20 in HSE06, mostly in GaN, were too large by 0.17 eV on average (53% of their mean), as an offset and not a factor, though changes within a host were good to 28%."], "members": [{"member": "(+1/0)", "note": "r²SCAN's rests on an extended curve.", "HSE06": 1.08, "DD-r²SCAN": 1.16, "HISS": 1.17, "r²SCAN": 0.9}, {"member": "(-3/-4)", "note": "Its own record has further notes.", "HSE06": 0.92, "DD-r²SCAN": 1.07, "HISS": 1.08, "r²SCAN": 0.82}], "agreement": {"margin": 0.03, "all methods": {"on_each_member's_sign": {"agree": 2, "disagree": 0}, "on_each_pair's_order": {"agree": 1, "disagree": 0}}, "DD-r²SCAN against HSE06": {"on_each_member's_sign": {"agree": 2, "disagree": 0}, "on_each_pair's_order": {"agree": 1, "disagree": 0}, "mean_difference": 0.115, "mean_absolute_difference_as_percent_of_the_mean_size": 11.5, "mean_absolute_difference_in_changes_between_members_as_percent_of_their_mean_size": 43.8}, "HISS against HSE06": {"on_each_member's_sign": {"agree": 2, "disagree": 0}, "on_each_pair's_order": {"agree": 1, "disagree": 0}, "mean_difference": 0.125, "mean_absolute_difference_as_percent_of_the_mean_size": 12.5, "mean_absolute_difference_in_changes_between_members_as_percent_of_their_mean_size": 43.8}, "r²SCAN against HSE06": {"on_each_member's_sign": {"agree": 2, "disagree": 0}, "on_each_pair's_order": {"agree": 1, "disagree": 0}, "mean_difference": -0.14, "mean_absolute_difference_as_percent_of_the_mean_size": 14.0, "mean_absolute_difference_in_changes_between_members_as_percent_of_their_mean_size": 50.0}}}]}